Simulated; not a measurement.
{"formula": "PuI2F4", "space_group": "P-1", "property": "band gap", "method": {"name": "HSE06, without phonons or spin–orbit coupling", "program": "dft", "known_error": "In our tests HSE06 left no gap in two magnets that are measured to have one of about 1 eV or more."}, "notes": ["The calculation keeps the crystal's symmetry, so it could miss a gap that needs orbitals or charges to order, or atoms to pair.", "The remaining notes are on the crystal's structure and ground state.", "A partly filled 5f shell has several states in r²SCAN, and a calculation can end in one that is up to 0.1 eV per atom above the lowest, with another gap and another ranking of the magnetic orders.", "r²SCAN+rVV10 can give a metal moments that are too large, or that the real one lacks, and can choose the wrong order."], "caution": "The crystal's structure or ground state is in some doubt; see the notes after the results.", "structure": {"cell": {"a": 3.82, "b": 3.958, "c": 10.584, "alpha": 100.85, "beta": 90.8, "gamma": 91.93}, "sites": [["Pu", "1a", 0, 0, 0], ["I", "2i", 0.0087, 0.4603, 0.6219], ["F", "2i", -0.0251, 0.5536, 0.1169], ["F", "2i", 0.5016, 0.9694, 0.8811]], "relaxed_in": "r²SCAN+rVV10", "starting_structure": "a calculated one from the Alexandria database"}, "values": {"band_gap_eV": 0.0}, "ground_state": {"method": "r²SCAN+rVV10", "program": "dft", "energy_above_hull_meV_per_atom": 87, "band_gap_eV": 0.0, "band_gap_with_spin_orbit_eV": 0.0, "magnetic_order": "ferromagnetic", "kind_of_order_is_decided_in_this_method": false}, "notes_on_the_results": {"notes": ["Neither spin has a gap at the Fermi level in HSE06.", "The remaining notes are on the crystal's structure and ground state.", "The ground state's moments on plutonium are the spins alone, without the orbital moments that spin–orbit coupling brings. The real moments on plutonium, and their order, may be quite different, or they may vanish.", "The magnetic order is undecided, since the lowest states are too close to rank with confidence.", "r²SCAN puts the filled 5f levels of plutonium too high and the empty ones too low, which can close a gap, and then makes its magnetic order unreliable. Such salts are usually insulators, so the real crystal may well have a gap."]}, "run_times": {"this_property": ["HSE06 single point with band energies, 2 runs (7 atoms, 112 k-points, bands at 8 k-points, spin-polarised): 16 to 22 min each on 16 vCPUs (Intel Xeon).", "PBEsol+U single point, 3 runs (7 atoms, 16 k-points, spin-polarised): 16 to 22 s each on 4 vCPUs (Intel Xeon), summing to 55 s.", "PBEsol+U search for the lowest filling of the orbitals (7 atoms, 16 k-points, spin-polarised, light settings): 38 s on 4 vCPUs (Intel Xeon).", "Together these used 10 vCPU-hours."]}}